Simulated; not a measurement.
{"material": "amorphous W₇₀B₁₇Si₁₃", "family": "amorphous metals", "design": {"base": "W", "second": "B", "second_percent": 17, "third": "Si", "third_percent": 13, "fourth": null, "fourth_percent": 0}, "nominal_atomic_percent": {"B": 17.0, "Si": 13.0, "W": 70.0}, "method": "One cell of this glass, which learned potentials quenched from the melt and DFT then relaxed. One cell's values scatter about the glass's. So fast a quench leaves more disorder than a real glass has, and the composition may really crystallise or unmix. VASP then calculated the cells in r²SCAN at one k-point, without spin. A cell counts as relaxed if no force is over 0.15 eV/Å. A learned potential proposes how the ions follow a strain, and directions in which it slides are pinned. That can leave one cell's modulus a fifth too high. The moduli are Voigt's averages, an upper bound. Neighbours are counted within the mean of their solid-angle shells (but within 0.4 Å of the sum of their covalent radii for a pair of B or P with B, Si, P or Ge), and their means are over the atoms. The mean bond length is over all those pairs. The check against measurements used each kind of bond's median instead, and not this mean. The formation energy is from the elements' crystals and molecules, whose runs had their own cutoff and k-meshes, with no correction.", "check_against_measurements": {"summary": "Against measurements on amorphous metals, this method's mean error, and its root-mean-square error in a change, were: density 3% high and 9% (31 cases); Young's modulus 9% low and 17% (58 cases, and 2 with no value). Over amorphous materials of all sorts, they were 1% high and 2% for 50 bond lengths, and 1% high and 13% for 53 coordination numbers. No formation energy or thermal conductivity was compared. Magnetisations were compared almost only for alloys rich in Fe, Co and Ni. The spins start parallel, so a dilute alloy can keep a moment here and really be no ferromagnet, as Co₄₅Y₅₅ did, with 0.12 T.", "properties": {"density": {"bar": "missed, with an error in a change of 9%, against a bar of 5.5% and 80% for predicting no change", "least_change_taken_as_resolved": "10%"}, "Young's modulus": {"bar": "missed, with an error in a change of 17% (20% among films), against a bar of 11% and 81% for predicting no change", "least_change_taken_as_resolved": "22%"}}}, "atoms_in_the_cell": {"B": 16, "Si": 13, "W": 68}, "density_g_per_cm3": 15.787, "youngs_modulus_gpa": null, "mean_coordination": 12.062, "mean_bond_length_angstrom": 2.754, "formation_energy_ev_per_atom": 0.146, "bulk_modulus_gpa": null, "shear_modulus_gpa": null, "failures": [], "structure_from_the_learned_potential": {"cubic_cell_side_angstrom": 11.127, "positions_angstrom": {"B": [[1.811, 8.194, 8.77], [1.592, 3.249, 10.818], [10.091, 8.008, 6.359], [0.067, 3.463, 9.8], [8.405, 3.015, 1.018], [7.324, 7.373, 7.71], [6.224, 8.231, 8.706], [0.515, 7.113, 8.996], [9.024, 2.938, 2.749], [10.224, 6.143, 6.207], [10.534, 7.905, 10.177], [5.662, 9.079, 1.905], [9.651, 2.28, 10.206], [1.99, 9.256, 7.314], [7.834, 10.74, 11.023], [0.578, 5.437, 5.499]], "Si": [[4.061, 4.076, 8.174], [3.031, 7.831, 10.924], [0.186, 5.703, 2.203], [3.414, 3.706, 4.289], [10.559, 9.587, 2.713], [0.826, 1.003, 7.036], [4.91, 2.437, 1.389], [8.569, 6.847, 3.28], [11.054, 2.655, 3.319], [5.337, 0.179, 6.813], [5.636, 1.653, 4.754], [4.159, 10.532, 10.085], [9.056, 9.201, 4.712]], "W": [[8.999, 4.336, 9.884], [8.229, 2.666, 5.03], [0.414, 1.074, 10.071], [7.804, 9.837, 2.032], [7.094, 4.66, 3.581], [1.729, 9.852, 10.406], [6.579, 4.251, 0.64], [5.055, 10.184, 3.723], [8.297, 8.689, 10.044], [8.134, 6.915, 5.711], [8.457, 4.528, 6.988], [10.971, 9.398, 8.443], [5.882, 8.795, 6.429], [10.33, 9.946, 0.105], [3.614, 7.884, 5.346], [3.442, 9.934, 1.388], [6.845, 7.01, 1.391], [6.38, 7.947, 3.86], [9.365, 1.026, 1.031], [2.659, 4.959, 6.35], [4.799, 1.706, 8.891], [7.274, 6.31, 9.724], [9.068, 0.256, 9.186], [7.277, 10.884, 4.964], [5.565, 8.59, 10.879], [3.916, 8.524, 8.398], [2.503, 5.958, 9.034], [7.311, 1.873, 10.492], [9.636, 7.635, 1.129], [0.387, 9.763, 5.703], [2.627, 0.164, 8.337], [9.636, 0.416, 6.247], [1.235, 0.946, 4.455], [9.5, 6.919, 8.292], [1.158, 7.237, 6.763], [3.838, 3.719, 10.659], [5.735, 0.098, 0.814], [2.958, 1.299, 0.086], [8.401, 9.413, 7.231], [0.155, 4.953, 7.99], [7.373, 1.55, 7.416], [6.438, 10.57, 9.077], [9.819, 4.768, 4.289], [6.362, 3.951, 9.026], [11.092, 5.799, 10.692], [10.873, 7.408, 4.234], [10.049, 2.543, 7.93], [0.42, 3.186, 5.807], [7.071, 1.649, 2.578], [5.07, 5.822, 4.832], [3.202, 10.476, 5.796], [4.052, 7.483, 2.333], [4.542, 4.927, 2.262], [5.782, 3.614, 6.367], [0.959, 0.284, 1.766], [5.31, 6.266, 7.558], [2.171, 6.171, 3.832], [2.082, 9.409, 3.593], [2.261, 3.092, 2.011], [8.947, 5.118, 1.46], [3.383, 2.032, 6.243], [10.828, 3.259, 0.895], [1.165, 8.117, 1.494], [9.576, 0.568, 3.617], [3.576, 1.085, 3.154], [2.317, 5.566, 0.799], [1.913, 2.887, 8.562], [4.781, 6.11, 10.571]]}}, "structure_relaxed_by_dft": {"cubic_cell_side_angstrom": 11.11, "positions_angstrom": {"B": [[1.828, 8.19, 8.716], [1.589, 3.298, 10.823], [10.143, 8.102, 6.398], [0.065, 3.441, 9.793], [8.429, 2.975, 0.975], [7.299, 7.184, 7.625], [6.3, 8.208, 8.63], [0.532, 7.108, 8.994], [9.028, 2.863, 2.768], [10.199, 6.222, 6.203], [10.558, 7.929, 10.188], [5.672, 9.022, 1.847], [9.64, 2.242, 10.203], [2.241, 9.141, 7.168], [7.827, 10.757, 10.969], [0.537, 5.435, 5.551]], "Si": [[4.024, 4.037, 8.165], [3.037, 7.761, 10.958], [0.16, 5.72, 2.205], [3.484, 3.712, 4.312], [10.467, 9.582, 2.63], [0.66, 0.987, 7.19], [4.894, 2.428, 1.393], [8.566, 6.885, 3.234], [11.105, 2.727, 3.34], [5.304, 0.177, 6.873], [5.586, 1.622, 4.755], [4.13, 10.536, 10.01], [9.158, 9.288, 4.767]], "W": [[8.969, 4.299, 9.92], [8.349, 2.705, 5.138], [0.433, 1.033, 10.05], [7.79, 9.836, 1.933], [7.148, 4.723, 3.595], [1.701, 9.76, 10.407], [6.599, 4.259, 0.67], [5.117, 10.175, 3.618], [8.241, 8.677, 10.111], [8.18, 7.04, 5.631], [8.181, 4.721, 7.021], [10.929, 9.446, 8.326], [5.849, 8.739, 6.349], [10.318, 9.948, 0.053], [3.532, 7.913, 5.394], [3.462, 9.906, 1.35], [6.847, 6.971, 1.334], [6.342, 7.842, 3.797], [9.329, 0.966, 1.049], [2.646, 4.969, 6.352], [4.747, 1.698, 8.891], [7.304, 6.292, 9.716], [9.075, 0.283, 9.131], [7.292, 10.869, 4.943], [5.528, 8.563, 10.809], [3.962, 8.434, 8.43], [2.463, 5.924, 9.036], [7.281, 1.879, 10.467], [9.595, 7.561, 1.095], [0.639, 9.775, 5.723], [2.547, 0.061, 8.261], [9.595, 0.379, 6.242], [1.22, 0.955, 4.513], [9.495, 6.994, 8.294], [1.176, 7.222, 6.791], [3.813, 3.704, 10.652], [5.722, 0.111, 0.754], [2.904, 1.281, 0.061], [8.266, 9.359, 7.298], [0.077, 4.962, 7.943], [7.331, 1.503, 7.374], [6.445, 10.534, 9.079], [9.789, 4.795, 4.374], [6.337, 3.952, 9.036], [11.079, 5.786, 10.668], [10.865, 7.514, 4.238], [9.949, 2.617, 7.921], [0.476, 3.175, 5.828], [6.998, 1.622, 2.63], [5.041, 5.815, 4.859], [3.331, 10.516, 5.674], [4.003, 7.444, 2.318], [4.597, 4.932, 2.288], [5.696, 3.608, 6.314], [0.991, 0.273, 1.781], [5.25, 6.214, 7.58], [2.116, 6.085, 3.827], [2.09, 9.424, 3.521], [2.303, 3.153, 2.065], [8.976, 5.049, 1.542], [3.332, 2.05, 6.284], [10.832, 3.202, 0.914], [1.12, 8.099, 1.446], [9.608, 0.621, 3.664], [3.57, 1.08, 3.114], [2.286, 5.529, 0.805], [1.891, 2.871, 8.568], [4.776, 6.059, 10.502]]}}, "notes_on_the_results": {"why_null": "Values of youngs_modulus_gpa, bulk_modulus_gpa and shear_modulus_gpa that aren't known to be sound are left out."}, "run_times": ["melt and quench on the learned potential PET-MAD-S 1.6, 6 runs (97 to 103 atoms): 3,797 to 4,619 s each on 4 vCPUs (Intel Xeon).", "r²SCAN relaxation in VASP, 6 runs (97 to 103 atoms): 958 to 2,052 s each on 16 vCPUs (AMD EPYC, Intel Xeon).", "r²SCAN elastic constants in VASP, 6 runs (97 to 103 atoms): 1,395 to 2,702 s each on 16 vCPUs (AMD EPYC, Intel Xeon)."]}